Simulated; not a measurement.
{"formula": "Er2Co12P7", "space_group": "P-6", "property": "magnetic moments under pressure", "method": {"name": "r²SCAN, from cells of slightly less and more volume with the shape and atoms relaxed, at 0 K", "program": "our DFT code", "known_error": "In our tests of r²SCAN on three strongly magnetic metals, the net moment's fall with pressure was within 12% of the measured one in two of them, but three times too small in YFe₂, and in 29 crystals whose d ln m/d ln V was 1 or more, another meta-GGA found no magnetic order in half, and typically differed by a factor of two in the rest; none of those tests used our PAW files with 4f in the core."}, "notes": ["The remaining notes are on the crystal's structure and ground state.", "Er is calculated as trivalent, with its 4f electrons held in the core, so their moment and levels are left out. Its PAW file is pslibrary's, regenerated with an added f projector that was set by agreement with VASP.", "r²SCAN puts the magnetic metals Cr, Fe and Co too low in energy beside many of their compounds, so one that has been made can seem unstable, most of all where that element is among its competing phases.", "r²SCAN can give a metal moments that are too large, or that the real one lacks, and can choose the wrong order."], "caution": "Some of these results are doubtful; see the notes after them.", "structure": {"cell": {"a": 8.901, "c": 3.573}, "sites": [["Er", "1a", 0, 0, 0], ["Er", "1d", "1/3", "2/3", 0.5], ["Co", "3j", 0.0993, 0.3933, 0], ["Co", "3j", 0.3937, 0.2144, 0], ["Co", "3k", 0.0489, 0.7668, 0.5], ["Co", "3k", 0.5385, 0.1061, 0.5], ["P", "1e", "2/3", "1/3", 0], ["P", "3j", 0.0761, 0.6299, 0], ["P", "3k", 0.2623, 0.0412, 0.5]], "relaxed_in": "r²SCAN", "starting_structure": "a calculated one from the Materials Project"}, "values": {"log_moment_slope_with_log_volume": null, "hydrostatic_bulk_modulus_GPa": null}, "ground_state": {"method": "r²SCAN", "program": "our DFT code", "energy_above_hull_meV_per_atom": 1, "magnetic_order_without_4f_moments": "ferromagnetic"}, "notes_on_the_results": {"notes": ["Under pressure the cell has a strain that costs next to nothing, so no slope is given.", "Its elastic constants didn't settle whether the structure is mechanically stable, and these results are for it with its symmetry kept."]}, "run_times": {"this_property": ["Our DFT code, r²SCAN relaxation in a fixed cell, 3 runs (21 atoms, 504 k-points, spin-polarised): from 2.0 min (3 steps) to 3.8 min (7 steps) on 16 vCPUs (AMD EPYC), summing to 8.6 min."]}}